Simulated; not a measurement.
{"formula": "MnSO3", "space_group": "R-3", "property": "altermagnetism and spin splitting", "method": {"name": "r²SCAN+U (U = 1.7 eV on Mn)", "program": "dft", "known_error": "Its classing of a given order agreed with a second analysis for all 137 antiferromagnets in our tests, so it is as sure as the calculated order and structure."}, "notes": ["The remaining notes are on the crystal's structure and ground state.", "In our tests on oxides of divalent Mn or Ni, the gap in r²SCAN with a U was mostly too narrow, by up to 1.8 eV.", "r²SCAN+U can choose the wrong magnetic order, or give one to a crystal that really has none."], "structure": {"cell": {"a": 12.96, "c": 8.009}, "sites": [["Mn", "18f", 0.0458, 0.2704, 0.0895], ["S", "18f", 0.0148, 0.1707, 0.6951], ["O", "18f", 0.0136, 0.7335, 0.3664], ["O", "18f", 0.0343, 0.8548, 0.1243], ["O", "18f", 0.0897, 0.8488, 0.7211]], "relaxed_in": "r²SCAN+U (U = 1.7 eV on Mn)", "starting_structure": "a measured one from the Crystallography Open Database"}, "values": {"is_altermagnet": false, "largest_spin_moment_within_a_sphere_μB": 4.26}, "ground_state": {"method": "r²SCAN+U", "program": "dft", "energy_above_hull_meV_per_atom": 89, "magnetic_order": "antiferromagnetic"}, "notes_on_the_results": {"notes": ["In the calculated order, spins are opposed in all of the Mn–Mn pairs at 3.41 Å and in all at 3.55 Å. The real crystal's pattern can be another.", "It isn't an altermagnet, since a translation takes one spin's atoms to the other's, which makes the two spins' bands the same at every k-point. None of the orders that were searched is one."]}}